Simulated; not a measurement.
{"formula": "Ac2MnPuS6", "space_group": "R-3", "property": "refractive index and optical absorption", "method": {"name": "r²SCAN by independent particles, moved to HSE06's gap, without excitons, local fields, phonons or spin–orbit coupling", "program": "dft", "known_error": "We have no test on magnets, and in our tests on 54 other crystals with direct gaps over 1.2 eV, it missed the refractive index measured below the gap by 3% on average."}, "notes": ["Spin–orbit coupling, which is left out, splits a partly filled f shell, and may change the gap and this spectrum markedly.", "HSE06 can hold up moments and open a false gap in a compound that is really a metal, as many with one d electron or a mixed valence are.", "The onsets share the error of HSE06's gap. We have no test on such magnets, and in our tests on four magnetic dioxides of actinides HSE06 missed the measured gap by 0.3 eV on average.", "Coordinates of k are in the reciprocal axes of the conventional cell.", "The remaining notes are on the crystal's structure and ground state.", "A partly filled 5f shell has several states in r²SCAN, and a calculation can end in one that is up to 0.1 eV per atom above the lowest, with another gap and another ranking of the magnetic orders.", "r²SCAN puts the filled 5f levels of plutonium too high and the empty ones too low, so the real gap may be much wider than r²SCAN's.", "r²SCAN can choose the wrong magnetic order, or give one to a crystal that really has none."], "caution": "Some of these results are doubtful; see the notes after them.", "structure": {"cell": {"a": 7.226, "c": 16.669}, "sites": [["Mn", "3a", 0, 0, 0], ["Ac", "6c", 0, 0, 0.2279], ["Pu", "3b", 0, 0, 0.5], ["S", "18f", 0.0175, 0.4171, 0.7509]], "relaxed_in": "r²SCAN", "starting_structure": "a calculated one from the Alexandria database"}, "values": {"refractive_index_at_long_wavelengths": 2.81, "electronic_permittivity": 7.91, "refractive_index_at_589_nm": 2.53, "refractive_index_at_589_nm_by_polarisation": {"across c": 2.55, "along c": 2.49}, "birefringence_at_long_wavelengths": 0.246, "birefringence_at_589_nm": 0.757, "abbe_number": null, "onset_of_direct_absorption_at_1_per_μm_eV": 1.48, "onset_above_band_gap_eV": 0.15, "onset_of_direct_absorption_at_10_per_μm_eV": 1.67, "direct_absorption_at_589_nm_per_μm": 34, "efficiency_of_an_ideal_solar_cell_0.5_μm_thick_by_direct_absorption_percent": 28.2}, "ground_state": {"method": "r²SCAN", "program": "dft", "energy_above_hull_meV_per_atom": 88, "magnetic_order": "ferromagnetic", "kind_of_order_is_decided_in_this_method": false}, "notes_on_the_results": {"notes": ["Every transition is moved up by 0.97 eV, which makes the least direct gap 1.44 eV, as in HSE06. The band gap in HSE06 is 1.33 eV, and without phonons nothing is absorbed between the two.", "The transition across r²SCAN's least direct gap, at the zone-boundary point k = (0.5, 0, 0.5), is forbidden or nearly so: its Kane energy 2|p|²/m is under 0.01 eV. No transition at that point up to 3.0 eV higher has a mean Kane energy of 1 eV.", "Some polarisation reaches 1 per μm at 1.46 eV, and at 1.58 eV all of them do, a spread of 0.11 eV. By axis, it is first reached at 1.48 eV across c and 1.49 eV along c.", "Up to 8 eV, the mean ε₂, smoothed by 0.1 eV, has peaks of 8.2 at 2.0 eV and 8.0 at 7.0 eV.", "Light of 589 nm lies above the direct gap, so the index there is the real part of a complex one, which we haven't tested and which can change fast with the wavelength. The mean index doesn't rise from 656 nm to 486, where it is 3.47 and 2.01, so it has no Abbe number.", "Sunlight (AM1.5G) offers 35.2 mA/cm² above the band gap of 1.33 eV, of which a film 500 nm thick on a mirror, with no reflection at its front, absorbs 29.8 by direct transitions. With only the radiative loss of a perfect absorber with that gap, a film's efficiency would be 28.2%. That is as uncertain as the absorption near the edge.", "The shift exceeds the gap that it corrects, so the strength of the absorption near the edge is uncertain. Where that absorption is strong, the index is uncertain too, even at long wavelengths. In a magnet one shift for all transitions is crude, and those within an ion's own shell, which colour many such crystals, are missing. Its magnetic order, with its orbitals, has less symmetry than the given structure, and so adds to any difference between polarisations. Domains, or warmth, would average that part out. With Pu, spin–orbit coupling could lower the edge by anything from almost nothing to about 1.2 eV, and no value from this spectrum is corrected for that. If p, d or f levels of Pu form a band edge, spin–orbit coupling mixes them, which can brighten a weak or forbidden transition, though not one that parity forbids, and can shrink the spread between polarisations. r²SCAN misplaces the f levels of Pu, so the transitions from or to them are unreliable.", "The order of its spins splits polarisations that the given structure makes alike, so the spread of the onsets is unsure, and the birefringence may owe something to that order.", "The remaining notes are on the crystal's structure and ground state.", "The ground state's moments on plutonium are the spins alone, without the orbital moments that spin–orbit coupling brings. The real moments on plutonium, and their order, may be quite different, or they may vanish.", "A distortion to a lower symmetry strains the crystal by up to 0.9% and shifts atoms by up to 0.05 Å, which is averaged out in the structure that is given."]}, "run_times": {"this_property": ["HSE06 single point with band energies, 2 runs (10 atoms, 3×3×3 k-mesh, bands at 9 k-points, spin-polarised): 19 to 22 min each on 16 vCPUs (Intel Xeon).", "PBEsol+U single point, 2 runs (10 atoms, 12 k-points, spin-polarised): 6 to 22 s each on 4 vCPUs (AMD EPYC).", "PBEsol+U search for the lowest filling of the orbitals (10 atoms, 12 k-points, spin-polarised, light settings): 73 s on 4 vCPUs (AMD EPYC).", "r²SCAN single point with independent-particle optics, 2 runs (10 atoms, 180 k-points, spin-polarised): 3.4 min (1 k-point for the optics, 55 empty bands) and 52 min (88 empty bands, k·p interpolation between the k-points) on 16 vCPUs (Intel Xeon).", "Together these used 26 vCPU-hours."]}}